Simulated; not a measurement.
{"formula": "Co2NiPdN", "space_group": "P4/mmm", "property": "relaxed structure and formation energy", "method": {"name": "r²SCAN", "program": "dft", "known_error": "On magnetic metals in our tests, it missed measured formation enthalpies by 0.08 eV per atom and volumes by 2% on average. Its competing phases and elements may have used any of our builds. Put on one zero, their energies agreed within 0.13 meV per atom in nine of ten, but about one magnetic run in fifty ended in another state."}, "notes": ["A learned potential took the relaxation's first steps, and DFT finished it. No distortion of lower symmetry was looked for, except any that an order of spins or orbitals brings, so the crystal may be unstable against one.", "The hull is built from a list of measured and predicted phases of these elements, in the same method. Most of those were relaxed by a learned potential and then loosely by DFT, which in a few left the potential's cell as it was.", "In our tests the cohesive energies of 22 transition metals missed by 0.4 eV per atom on average, and a compound carries its elements' errors in proportion.", "The states at the Fermi level are averaged over about 0.1 eV.", "Our list of phases has no other structure of this formula, so none was compared.", "r²SCAN can give a metal moments that are too large, or that the real one lacks, and can choose the wrong order."], "values": {"formation_energy_eV_per_atom": -0.008, "energy_above_hull_meV_per_atom": 14, "cohesive_energy_eV_per_atom": 4.61, "band_gap_eV": 0.0, "states_at_fermi_level_per_eV_per_atom": 0.68, "unenhanced_sommerfeld_coefficient_mJ_per_K2_per_mol_of_atoms": 1.61, "density_g_per_cm3": 9.08, "volume_Å3_per_atom": 10.86, "magnetic_order": "ferromagnetic", "kind_of_order_is_decided_in_this_method": true, "net_moment_μB_per_formula_unit": 4.6, "dimensions_of_bonding": 3, "is_polar": false, "nearest_neighbours_Å": {"Co–N": 1.89, "Ni–N": 1.91, "Ni–Pd": 2.67}, "neighbours": {"Co": "2 N at 1.89 Å (180° apart), 4 Co at 2.67 Å, 4 Ni at 2.68 Å and 4 Pd at 2.68 Å", "Ni": "2 N at 1.91 Å (180° apart), 4 Pd at 2.67 Å and 8 Co at 2.68 Å", "Pd": "4 Ni at 2.67 Å and 8 Co at 2.68 Å [cuboctahedron]", "N": "4 Co at 1.89 Å and 2 Ni at 1.91 Å [NCo₄Ni₂ octahedron]"}, "shortest_distances_of_other_pairs_Å": {"Ni–Ni": 3.77, "Pd–Pd": 3.77}, "lowest_mixture_of_other_formulas": [{"formula": "Co3Ni", "space_group": "P6_3/mmc", "share_of_atoms": 0.333, "formation_energy_eV_per_atom": -0.021, "structure_is_from": "the Materials Project"}, {"formula": "Co2NiPd6", "space_group": "Fmmm", "share_of_atoms": 0.3, "formation_energy_eV_per_atom": -0.027, "structure_is_by_analogy": true}, {"formula": "N2", "space_group": "Pa-3", "share_of_atoms": 0.2, "formation_energy_eV_per_atom": -0.016, "structure_is_from": "the Materials Project"}, {"formula": "CoNi", "space_group": "Pmma", "share_of_atoms": 0.167, "formation_energy_eV_per_atom": -0.024, "structure_is_from": "our own calculations"}], "energy_above_that_mixture_meV_per_atom": 14}, "structure": {"cell": {"a": 3.774, "c": 3.814}, "sites": [["Co", "2e", 0, 0.5, 0.5], ["Ni", "1a", 0, 0, 0], ["Pd", "1c", 0.5, 0.5, 0], ["N", "1b", 0, 0, 0.5]], "relaxed_in": "r²SCAN", "before_relaxation": {"source": "a calculated one from the Alexandria database", "space_group": "P4/mmm", "cell": {"a": 3.789, "c": 3.835}, "sites": [["Co", "2e", 0, 0.5, 0.5], ["Ni", "1a", 0, 0, 0], ["Pd", "1c", 0.5, 0.5, 0], ["N", "1b", 0, 0, 0.5]]}}, "notes_on_the_results": {"notes": ["The formation energy is relative to ferromagnetic fcc Co (lower in r²SCAN than its usual form), ferromagnetic fcc Ni, fcc Pd (ferromagnetic in r²SCAN, unlike the real metal; the moments lower that metal by about 10 meV per Pd atom) and N₂ molecules."]}, "run_times": {"relaxation_and_ground_state": ["The learned potential PET-OMat, first guess at the structure, which DFT may not use (5 atoms): 8 s on 4 vCPUs (AMD EPYC).", "r²SCAN single point, 13 runs: from 5 s (5 atoms, 810 k-points, light settings) to 39 s (10 atoms, 810 k-points, spin-polarised) on 4 vCPUs (AMD EPYC), summing to 4.0 min.", "r²SCAN single point, 5 runs (spin-polarised): from 16 s (20 atoms, 216 k-points, light settings) to 31 s (20 atoms, 392 k-points) on 16 vCPUs (AMD EPYC), summing to 2.0 min.", "r²SCAN relaxation (5 atoms, 686 k-points, spin-polarised, 6 steps): 22 s on 4 vCPUs (AMD EPYC).", "r²SCAN relaxation, 4 runs (spin-polarised): from 20 s (10 atoms, 810 k-points, 5 steps) to 62 s (20 atoms, 196 k-points, 11 steps) on 16 vCPUs (AMD EPYC), summing to 2.5 min.", "r²SCAN single point with band energies (5 atoms, 1,458 k-points, bands at 322 k-points, spin-polarised): 13 s on 16 vCPUs (AMD EPYC).", "Together these used 93 vCPU-minutes."]}}